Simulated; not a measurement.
{"material": "amorphous SiO₂/largely crystalline HfO₂ with an oxide layer of 50% P and 50% U", "family": "dipole layers between amorphous silica and largely crystalline hafnia", "design": {"dopant": "U", "codopant": "P", "share": 50}, "added_cations_1e14_per_cm2": {"P": 3.63, "U": 3.63}, "method": "Learned potentials made this structure. NEP89 quenched the two films, and PET-MAD relaxed them, and then, with every mass set to 25 u, melted the middle of the stack at 5000 K, held it at 3200 K for 4.5 ps, cooled it to 1400 K in 9 ps and then to 100 K, and relaxed it. r²SCAN at 500 eV (PAW, Γ point, dipole correction) then relaxed it for up to 12 steps, towards 0.12 eV/Å. Atoms tagged 0 stayed where the potentials put them, and those tagged 2 moved as one body. The undoped stacks' and crystalline oxides' values were calculated beforehand in the DFT code, with the same PAW files. A threshold shift is the vacuum step of a blank, which is the same stack with a layer of HfO₂, less this stack's. In trials with P alone, no chain of bonds joined the silica to the hafnia in 3 of 16 cells. The shift of such a cell is that of two separate faces with the oxide between them, and not of a bonded gate stack.", "check_against_measurements": "This method missed its check: for six elements, differences between mean shifts were 0.32 V off, where 0.25 was allowed and predicting no change gives 0.44. That supports a large change's direction, and not its size. The other quantities are unchecked. No measured shift was compared for P. No measured shift was compared for U.", "limits": "There is no silicon channel, gate metal or fixed charge, and the layer was put at the interface by hand. The potentials have no explicit long-range electrostatics. PET-MAD's energies favour large dipoles more than r²SCAN's do, so it probably exaggerates differences between layers. The slab's free faces can set its gap. The melt's height is fixed by an assumed volume for each oxide, which the added thickness mostly repeats.", "note": "This is one small glass. Its step scatters from glass to glass by 0.6 to 1.2 V, depending on the layer, so only the mean of many is a prediction. A state's shares are as the DFT code divides it among the atoms, and another division would give other shares.", "zero_of_the_shifts": "The blank only adds HfO₂ to HfO₂, which should shift nothing, yet its vacuum step lies 0.26 ± 0.05 V from that of the stack with no layer, for an unknown cause. So the zero of these shifts is unsure by about that much, and those from the blank were mostly more negative than the measured ones.", "threshold_shift_of_all_cells_V": {"mean": -0.467, "standard_error": 0.073, "cells": 119, "mean_from_the_stack_with_no_layer": -0.19}, "r2SCAN": {"vacuum_step_hafnia_less_silica_eV": -1.133, "slab_gap_eV": 1.599, "highest_filled_state_shares": {"Si": 0.0, "O": 0.94, "Hf": 0.04, "P": 0.0, "U": 0.02}, "lowest_empty_state_shares": {"Si": 0.0, "O": 0.11, "Hf": 0.0, "P": 0.0, "U": 0.89}, "threshold_shift_V": -0.108, "largest_force_left_eV_per_angstrom": 1.617, "dopants": {"P": {"effective_coordination_number": 3.97, "oxygen_bond_angstrom": 1.539, "share_of_its_oxygens_on_Si": 0.25, "share_of_its_oxygens_on_Hf": 0.38}, "U": {"effective_coordination_number": 4.78, "oxygen_bond_angstrom": 2.033, "share_of_its_oxygens_on_Si": 0.2, "share_of_its_oxygens_on_Hf": 0.3}}, "Si_O_Si_bridges": 44, "oxygens_on_one_Si": 8, "O_O_bonds": 0}, "structure_from_the_learned_potentials": {"cell_angstrom": [10.5, 10.5, 30.0], "elements": "Si Si O O O O Si Si O Si Si Si O O Si O O O O O Si Si Si O Si Si O O Si Si O Si O O O O O Si Si O O O O O O O O O O O Si O Si O O O Si O O O Si O O O O O O O O Si Si O O O O O Hf Hf Hf O O O Hf O O O O O Hf O Hf O Hf O O O O Hf O O Hf O Hf Hf Hf O O Hf Hf O Hf O O O O O Hf O O O O O Hf Hf Hf O Hf O Hf O O O O O O Hf O O O O O Hf O Hf P O P O O O U O O P U O U O O O O O O O O O O O O P U O O O", "tags": "111011101000100000101010100111110001000011100110010010100101111001100101112111111212122221212121122212221112112222121112212121122211112222221121111111111111111111111111111111", "positions_angstrom": [[1.32, 0.604, 11.882], [8.029, 1.138, 9.06], [2.187, 5.857, 9.488], [2.651, 1.291, 7.069], [0.593, 2.061, 11.801], [7.805, 9.964, 11.811], [4.521, 7.831, 11.973], [8.625, 1.405, 5.96], [8.646, 7.597, 12.452], [2.862, 2.906, 7.0], [1.826, 6.92, 8.353], [10.411, 3.842, 5.91], [4.48, 6.308, 11.461], [6.499, 3.457, 7.233], [7.624, 4.631, 7.277], [4.256, 3.054, 6.078], [7.015, 5.874, 6.453], [8.949, 10.359, 5.537], [6.069, 8.179, 12.149], [7.37, 8.236, 5.412], [9.092, 0.424, 11.844], [3.783, 0.12, 7.107], [2.477, 4.293, 9.743], [3.461, 9.398, 6.076], [7.542, 8.409, 11.594], [7.291, 8.768, 8.618], [8.755, 1.414, 7.603], [7.087, 0.289, 15.238], [0.744, 5.367, 13.89], [7.577, 3.905, 10.106], [8.877, 1.321, 13.19], [4.828, 4.755, 11.596], [2.096, 7.242, 5.206], [6.136, 8.044, 7.728], [7.091, 1.838, 5.474], [4.213, 5.693, 15.258], [9.135, 4.276, 6.823], [0.604, 6.722, 5.694], [6.324, 7.329, 6.264], [3.176, 3.6, 8.458], [2.686, 9.216, 15.634], [0.02, 10.123, 11.986], [7.168, 2.43, 9.549], [7.843, 4.937, 8.841], [9.776, 2.42, 5.328], [7.573, 8.013, 10.015], [1.683, 8.37, 9.14], [1.421, 3.504, 6.493], [3.222, 7.095, 7.529], [8.968, 3.738, 10.937], [3.409, 7.758, 6.051], [8.639, 8.682, 7.659], [9.45, 7.804, 13.853], [4.869, 7.239, 5.542], [3.74, 8.697, 10.87], [10.0, 7.893, 5.429], [8.78, 8.806, 6.01], [2.111, 0.178, 10.525], [7.026, 10.352, 8.866], [6.312, 4.401, 11.037], [0.018, 3.516, 11.39], [2.379, 5.355, 13.652], [0.987, 3.815, 10.124], [5.224, 0.85, 6.882], [3.758, 9.966, 8.568], [0.168, 4.497, 12.669], [3.588, 3.998, 10.886], [0.204, 5.249, 5.073], [0.657, 6.54, 7.311], [2.798, 9.413, 9.763], [5.748, 2.313, 6.361], [9.104, 0.954, 10.268], [0.546, 0.048, 16.236], [5.942, 2.408, 21.252], [7.811, 2.414, 24.921], [9.071, 5.788, 20.265], [7.707, 2.088, 18.198], [7.53, 5.741, 18.875], [5.53, 7.536, 20.682], [3.784, 7.352, 17.305], [1.854, 7.133, 19.078], [2.561, 5.918, 24.915], [9.742, 7.744, 20.772], [10.253, 2.417, 24.864], [3.74, 6.133, 20.721], [7.813, 5.912, 24.916], [2.554, 9.418, 24.919], [10.206, 7.669, 22.908], [8.957, 7.666, 24.494], [2.96, 1.432, 17.046], [6.37, 9.414, 23.394], [0.835, 2.497, 21.361], [8.958, 0.663, 24.496], [0.847, 6.173, 21.309], [7.484, 4.16, 23.105], [8.612, 6.96, 14.995], [6.755, 0.556, 19.307], [3.705, 0.665, 24.494], [4.957, 0.664, 22.91], [7.486, 0.661, 23.108], [5.296, 4.199, 20.54], [4.957, 7.663, 22.907], [3.705, 7.667, 24.491], [3.707, 4.166, 24.496], [10.148, 0.982, 20.65], [6.257, 9.356, 21.35], [0.607, 1.893, 14.658], [1.121, 5.919, 23.388], [8.069, 9.466, 18.828], [6.388, 5.767, 21.325], [6.371, 5.913, 23.393], [7.485, 7.665, 23.106], [4.957, 4.164, 22.911], [10.208, 0.665, 22.908], [0.951, 9.081, 21.248], [10.254, 5.918, 24.861], [3.243, 5.696, 18.601], [3.62, 1.33, 19.966], [1.038, 3.061, 17.1], [2.235, 7.669, 23.1], [2.236, 0.668, 23.103], [2.37, 9.645, 18.466], [6.37, 2.411, 23.394], [2.306, 2.32, 18.825], [1.118, 9.418, 23.389], [8.946, 9.758, 20.68], [5.209, 0.555, 20.716], [10.249, 9.418, 24.864], [1.122, 2.417, 23.391], [2.56, 2.418, 24.92], [9.942, 4.911, 17.76], [9.15, 2.575, 19.897], [9.922, 8.353, 18.887], [5.475, 6.114, 19.001], [4.996, 9.414, 24.862], [8.958, 4.162, 24.492], [5.002, 2.414, 24.868], [5.003, 5.918, 24.867], [7.806, 9.414, 24.927], [2.236, 4.167, 23.105], [1.599, 4.206, 19.491], [10.493, 4.271, 20.593], [10.208, 4.163, 22.906], [2.439, 7.752, 20.831], [0.623, 4.518, 16.892], [4.006, 8.886, 20.439], [5.754, 0.539, 15.993], [2.296, 0.588, 13.187], [1.921, 5.36, 17.072], [7.906, 8.467, 16.956], [4.228, 8.009, 15.534], [9.499, 9.334, 14.375], [6.033, 1.656, 17.022], [7.571, 7.283, 16.075], [9.257, 0.784, 15.278], [4.008, 3.844, 19.045], [1.224, 8.742, 17.476], [6.896, 3.858, 19.129], [4.612, 0.879, 15.007], [6.278, 7.522, 15.282], [3.197, 3.364, 14.916], [8.59, 2.374, 16.264], [0.33, 7.689, 16.376], [0.875, 1.0, 19.195], [3.942, 8.052, 13.479], [8.855, 0.453, 17.797], [0.292, 4.752, 15.334], [7.445, 6.011, 16.906], [7.399, 7.679, 19.686], [3.629, 4.668, 14.318], [2.361, 1.221, 15.229], [0.305, 6.916, 13.715], [5.325, 9.709, 16.655], [4.69, 4.374, 13.193]]}, "structure_after_r2SCAN": {"cell_angstrom": [10.5, 10.5, 30.0], "elements": "Si Si O O O O Si Si O Si Si Si O O Si O O O O O Si Si Si O Si Si O O Si Si O Si O O O O O Si Si O O O O O O O O O O O Si O Si O O O Si O O O Si O O O O O O O O Si Si O O O O O Hf Hf Hf O O O Hf O O O O O Hf O Hf O Hf O O O O Hf O O Hf O Hf Hf Hf O O Hf Hf O Hf O O O O O Hf O O O O O Hf Hf Hf O Hf O Hf O O O O O O Hf O O O O O Hf O Hf P O P O O O U O O P U O U O O O O O O O O O O O O P U O O O", "tags": "111011101000100000101010100111110001000011100110010010100101111001100101112111111212122221212121122212221112112222121112212121122211112222221121111111111111111111111111111111", "positions_angstrom": [[1.313, 0.511, 11.805], [8.022, 1.126, 9.032], [2.14, 5.831, 9.484], [2.651, 1.291, 7.069], [0.576, 1.954, 11.718], [7.818, 9.846, 11.727], [4.529, 7.719, 11.846], [8.625, 1.405, 5.96], [8.657, 7.433, 12.272], [2.862, 2.906, 7.0], [1.826, 6.92, 8.353], [10.411, 3.842, 5.91], [4.527, 6.227, 11.266], [6.499, 3.457, 7.233], [7.624, 4.631, 7.277], [4.256, 3.054, 6.078], [7.015, 5.874, 6.453], [8.949, 10.359, 5.537], [6.054, 8.106, 12.142], [7.37, 8.236, 5.412], [9.098, 0.306, 11.747], [3.783, 0.12, 7.107], [2.434, 4.264, 9.721], [3.461, 9.398, 6.076], [7.521, 8.299, 11.532], [7.291, 8.768, 8.618], [8.755, 1.414, 7.603], [7.076, 0.032, 14.982], [0.746, 5.187, 13.771], [7.56, 3.864, 10.066], [8.864, 1.181, 13.104], [4.803, 4.674, 11.535], [2.096, 7.242, 5.206], [6.136, 8.044, 7.728], [7.091, 1.838, 5.474], [4.215, 5.422, 15.31], [9.135, 4.276, 6.823], [0.604, 6.722, 5.694], [6.324, 7.329, 6.264], [3.176, 3.6, 8.458], [2.678, 9.007, 15.425], [0.025, 10.013, 11.89], [7.146, 2.399, 9.502], [7.843, 4.937, 8.841], [9.776, 2.42, 5.328], [7.514, 7.928, 9.961], [1.668, 8.361, 9.126], [1.421, 3.504, 6.493], [3.222, 7.095, 7.529], [8.946, 3.643, 10.885], [3.409, 7.758, 6.051], [8.639, 8.682, 7.659], [9.463, 7.577, 13.676], [4.869, 7.239, 5.542], [3.761, 8.651, 10.803], [10.0, 7.893, 5.429], [8.78, 8.806, 6.01], [2.108, 0.151, 10.448], [7.026, 10.352, 8.866], [6.285, 4.308, 10.994], [0.002, 3.395, 11.272], [2.388, 5.15, 13.666], [0.952, 3.7, 9.997], [5.224, 0.85, 6.882], [3.758, 9.966, 8.568], [0.212, 4.361, 12.527], [3.501, 3.947, 10.904], [0.204, 5.249, 5.073], [0.657, 6.54, 7.311], [2.801, 9.383, 9.726], [5.748, 2.313, 6.361], [9.112, 0.906, 10.214], [0.559, -0.217, 16.011], [6.02, 1.974, 20.838], [7.803, 2.075, 24.462], [8.96, 5.412, 19.902], [7.656, 1.801, 17.91], [7.373, 5.448, 18.577], [5.426, 7.238, 20.281], [3.548, 7.254, 17.053], [1.674, 6.638, 18.587], [2.553, 5.58, 24.455], [9.532, 7.38, 20.408], [10.245, 2.078, 24.404], [3.635, 6.081, 20.214], [7.805, 5.574, 24.456], [2.546, 9.079, 24.459], [10.198, 7.33, 22.448], [8.95, 7.327, 24.034], [3.006, 0.948, 16.912], [6.363, 9.075, 22.934], [0.845, 2.21, 20.821], [8.95, 0.324, 24.036], [0.78, 5.898, 20.812], [7.476, 3.822, 22.645], [8.582, 6.638, 14.702], [6.638, 0.216, 18.88], [3.697, 0.326, 24.034], [4.949, 0.325, 22.45], [7.478, 0.322, 22.648], [5.289, 3.665, 20.246], [4.949, 7.324, 22.447], [3.697, 7.328, 24.031], [3.699, 3.827, 24.036], [10.127, 0.631, 20.247], [6.302, 9.022, 20.907], [0.554, 1.642, 14.471], [1.113, 5.58, 22.928], [7.935, 9.144, 18.486], [6.27, 5.383, 20.811], [6.363, 5.574, 22.933], [7.477, 7.326, 22.646], [4.949, 3.825, 22.451], [10.2, 0.326, 22.448], [0.8, 8.859, 20.864], [10.246, 5.579, 24.401], [3.302, 5.386, 18.23], [3.551, 1.143, 19.824], [1.203, 2.687, 16.711], [2.227, 7.33, 22.64], [2.228, 0.329, 22.643], [2.087, 9.049, 18.671], [6.362, 2.072, 22.934], [2.244, 1.976, 18.631], [1.11, 9.079, 22.929], [8.864, 9.49, 20.236], [5.136, 0.125, 20.32], [10.241, 9.079, 24.404], [1.114, 2.078, 22.931], [2.552, 2.079, 24.46], [10.135, 4.4, 17.678], [9.034, 2.134, 19.463], [9.876, 7.996, 18.537], [5.439, 6.123, 18.452], [4.988, 9.075, 24.402], [8.95, 3.823, 24.032], [4.994, 2.075, 24.408], [4.996, 5.579, 24.407], [7.798, 9.075, 24.467], [2.228, 3.828, 22.645], [1.75, 3.923, 19.139], [10.528, 4.06, 20.036], [10.2, 3.824, 22.446], [2.284, 7.684, 20.17], [0.715, 4.151, 16.619], [4.026, 8.751, 20.162], [5.737, 0.294, 15.719], [2.315, 0.424, 13.084], [1.996, 4.988, 16.691], [7.824, 7.966, 16.743], [4.246, 7.85, 15.355], [9.445, 9.094, 14.226], [5.96, 1.461, 16.674], [7.537, 6.822, 15.802], [9.246, 0.544, 15.116], [4.101, 3.57, 18.678], [1.148, 8.354, 17.241], [6.815, 3.552, 18.781], [4.572, 0.488, 14.734], [6.216, 7.111, 15.061], [3.306, 3.074, 14.767], [8.597, 2.161, 16.064], [0.342, 7.373, 15.999], [0.778, 0.671, 18.712], [3.854, 7.783, 13.335], [8.719, 0.07, 17.346], [0.186, 4.502, 15.156], [7.515, 5.506, 16.568], [7.464, 7.346, 19.471], [3.654, 4.456, 14.291], [2.295, 0.999, 15.124], [0.338, 6.732, 13.511], [5.394, 9.449, 16.456], [4.723, 4.349, 13.142]]}, "run_times": ["melt and quench of 2 cells with the learned potential PET-MAD, 64 runs (174 atoms): 2,369 to 5,615 s each on 4 vCPUs (AMD EPYC, Intel Xeon).", "r²SCAN relaxation, 128 runs (174 atoms): 483 to 8,116 s each on 16 vCPUs (AMD EPYC, Intel Xeon).", "HSE06 single point, 4 runs (174 atoms): 619 to 844 s each on 16 vCPUs (AMD EPYC)."]}